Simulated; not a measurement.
{"property": "hyperfine couplings of a paramagnetic defect, as ESR and ENDOR would see them", "host": "α-quartz SiO₂", "formula": "SiO2", "defect": "S on a site of O next to Sn on a site of Si", "symbol": "S_O–Sn_Si", "charge": 3, "spin_S": "1/2", "method": "Every coupling is calculated by DFT, and not measured, in the plane-wave PAW program VASP 6.6.1 (a patched build), with the tensors as in Szász, Hornos, Marsman and Gali (Phys. Rev. B 88, 075202). Each is under its method's name: the screened hybrid HSE06; DD-PBE0, an unscreened hybrid with a share of 1/ε∞ = 0.417 of exact exchange (with ε∞ from r²SCAN in our DFT code); the meta-GGA r²SCAN; or the GGA PBEsol. With less exact exchange a trapped carrier tends to spread further. The cell has 144 sites, on r²SCAN's lattice from our DFT code, with the Γ point alone, a cutoff of 400 eV and the PAW files O, S_GW, Si_GW and Sn_d_GW. The starting structure and the spin came from an earlier search over sites, shapes and spins, in r²SCAN and HSE06 in our DFT code. HSE06 relaxed it at that spin, aiming at forces under 0.05 eV/Å. Each method was then made self-consistent at that one structure and spin, from HSE06's orbitals. The contact term includes VASP's perturbative term for the core's polarisation at O, which VASP finds with a GGA's potential in every method. It leaves out the frozen core's polarisation at S, Si and Sn. The calculation is scalar-relativistic, with no spin–orbit coupling, and so has no g shift and no orbital term. It has no vibrations either. Nuclear spins, moments and abundances are from EasySpin's table, after Stone (IAEA INDC(NDS)-0658 and 0650).", "lab_check": "For nuclei other than transition-metal guests' own, the method passed its check against 73 measured couplings of 45 centres: HSE06's median error in a coupling's size was 7%, with 65 within 30%. DD-PBE0's was 7%, r²SCAN's 10% and PBEsol's 19%. HSE06's median error in 16 measured quadrupole couplings' sizes was 8%, and 58 of 71 centres had the point group of their source's model. Signs weren't checked, and many of the measured values were read from abstracts or from others' tables. Another 8 measured centres have no finished calculation.", "known_error": "In tests in HSE06 on a few centres, the largest coupling of the atom with the most spin changed by up to 7% in a cell twice as large (5 centres, in SiC, AlN, Si₃N₄ and HfO₂), by up to 3% with a higher cutoff and finer grids (9 centres), and by under 1% when relaxed further (10). In the first two of those tests, weaker couplings changed by up to 11% and 6%. All of those were at the Γ point. For five more centres in smaller cells of InGaZnO₄, In₂O₃ and ZnO, three of them at a mean-value point, the higher cutoff and finer grids changed none by over 4%. In narrower gaps the spin reaches further, and the errors are larger: for Se⁺ in Si, in PBEsol, 512 sites on a mesh changed the nearest Si's coupling by about 20%, and a weaker one by over a factor of two. Each PAW file was tested on a few small radicals or free ions, against all-electron X2C in PySCF in the same functional, with the coupling's operator by our own code. Each isotope below has VASP's error in a for the worst test with s-like spin, and for the worst with pure p or d spin, whose a comes from polarisation alone, where there was such a test. Those errors are percentages of the all-electron HSE06 value, and a positive one lies on the side away from zero. With p or d spin, much of r²SCAN's and PBEsol's difference from HSE06 in a is this error in the core's treatment, so b and the atoms' spins compare the functionals more fairly. The field gradients weren't tested in that way. Quadrupole couplings of B, Zn, Ga, Ge and In may be somewhat off. Searching 61 defects again, with three times the random moves, found a lower state at 7 of their 183 stable charges (4%).", "definitions": "Couplings are for H = S·A·I, with the state's whole spin S, and include the sign of the isotope's magnetic moment. The isotropic part a is the contact term. The axial part b is half of the dipolar principal value of largest size, so an axial tensor has a + 2b along its axis and a − b across it. At g = 2, 28.0 MHz splits a line by 1 mT. Vzz is the electric field gradient's principal value of largest size, and η is |Vxx − Vyy|/|Vzz|. In the methods other than HSE06, b and Vzz are from the principal values whose axes lie nearest to HSE06's. An atom's spin is the net spin, in electrons, of all the space that is nearer to it than to any other atom, so a vacancy's is shared among its neighbours. The parts by angular momentum are those within its PAW sphere, which misses much of a diffuse orbital and can take in some of a neighbour's. Places are in Å from the defect's middle. They and the axes are in the Cartesian frame of the primitive cell below. A small v is a vacancy.", "structure_in_HSE06": {"in_words": "One S lies between the sites, with 2 O at 1.55 Å. One Sn lies between the sites, with 3 O at 1.91 to 2.24 Å and 1 Si at 2.62 Å. A 4-fold site of Si is empty, 1.50 Å from the S and 2.04 Å from the Sn. A 2-fold site of O is empty, 2.88 Å from the S and 1.41 Å from the Sn. The two empty sites are 1.62 Å apart. Those two atoms are 3.54 Å apart.", "atoms_as_element_x_y_z_spin": ["S -1.84 -0.34 0.51 0.64", "Sn 1.64 0.05 0.00 0.00", "O -0.99 -0.92 -0.66 0.14", "O -1.17 1.03 0.75 0.15", "O 0.89 -0.76 1.56 0.01", "Si 1.24 2.11 -1.58 0.00", "O 3.45 -1.14 -0.39 0.00", "O 3.48 0.90 0.96 0.00"]}, "spin_on_all_atoms_by_element": {"HSE06": {"O": 0.36, "S": 0.64, "Si": 0.0, "Sn": 0.0}, "DD-PBE0": {"O": 0.34, "S": 0.66, "Si": 0.0, "Sn": 0.0}, "r²SCAN": {"O": 0.38, "S": 0.62, "Si": 0.0, "Sn": 0.0}, "PBEsol": {"O": 0.4, "S": 0.59, "Si": 0.01, "Sn": 0.0}}, "isotopes": {"³³S": {"I": "3/2", "γ/2π_MHz/T": 3.272, "Q_barn": -0.0678, "natural_abundance_percent": 0.76, "tests_on_radicals": {"with s-like spin": {"all_electron_a_in_HSE06_MHz": 230, "VASP's_error_percent": {"HSE06": 1, "r²SCAN": -3, "PBEsol": 3}}, "with pure p spin": {"all_electron_a_in_HSE06_MHz": 34.3, "VASP's_error_percent": {"HSE06": -1, "r²SCAN": -18, "PBEsol": 18}}, "VASP's_error_in_b_in_HSE06_percent": 0}}, "¹¹⁹Sn": {"I": "1/2", "γ/2π_MHz/T": -15.966, "natural_abundance_percent": 8.59, "tests_on_radicals": {"with s-like spin": {"all_electron_a_in_HSE06_MHz": -4108, "VASP's_error_percent": {"HSE06": -2, "r²SCAN": -3, "PBEsol": 4}}, "with pure p spin": {"all_electron_a_in_HSE06_MHz": -1134, "VASP's_error_percent": {"HSE06": -9, "r²SCAN": -22, "PBEsol": 8}}, "VASP's_error_in_b_in_HSE06_percent": 0}}, "¹⁷O": {"I": "5/2", "γ/2π_MHz/T": -5.774, "Q_barn": -0.0256, "natural_abundance_percent": 0.038, "tests_on_radicals": {"with s-like spin": {"all_electron_a_in_HSE06_MHz": -275, "VASP's_error_percent": {"HSE06": 3, "r²SCAN": 15, "PBEsol": 6}}, "with pure p spin": {"all_electron_a_in_HSE06_MHz": -58.8, "VASP's_error_percent": {"HSE06": 5, "r²SCAN": 69, "PBEsol": 19}}, "VASP's_error_in_b_in_HSE06_percent": 2}}, "²⁹Si": {"I": "1/2", "γ/2π_MHz/T": -8.465, "natural_abundance_percent": 4.6832, "tests_on_radicals": {"with s-like spin": {"all_electron_a_in_HSE06_MHz": -416, "VASP's_error_percent": {"HSE06": 1, "r²SCAN": -5, "PBEsol": 2}}, "with pure p spin": {"all_electron_a_in_HSE06_MHz": -145, "VASP's_error_percent": {"HSE06": 3, "r²SCAN": -15, "PBEsol": 8}}, "VASP's_error_in_b_in_HSE06_percent": -1}}}, "about_the_shells": "No symmetry was imposed on the runs. The approximate point group has those of the crystal's operations that keep the nearby atoms within 0.07 Å (0.2 Å in a flexible network, if its bonds match), and the main spins and their couplings within 15%, in HSE06 or on a mesh if one was run. Spins and tensors are averaged over it, since the supercell and its k-point often have less symmetry than the defect. Where they split like nuclei by more than that, the group found is too low. A shell is the nuclei of one element that lie about as far from the defect's middle and whose principal values match within about 5% of the largest, by symmetry or by chance. Its values are their mean, and its place, neighbours and axis are those of one of them. Only the defect's own atoms, those with the most spin and the most strongly coupled are given, and none that lies nearly as close to the defect's image in the next cell. The values are for one frozen structure, whose spin can be gathered on fewer atoms than ESR finds. A real centre that hops or tunnels between like distortions shows their average, and one on another of the host's sites may differ.", "approximate_point_group": "C1", "shells": [{"nucleus": "³³S", "count": 1, "role": "the defect's own and the one with the most spin in HSE06", "place_Å": "-1.84 -0.34 0.51", "neighbours": "2 O at 1.55 Å", "spin_on_each_atom": {"HSE06": 0.638, "DD-PBE0": 0.66, "r²SCAN": 0.619, "PBEsol": 0.594}, "spin_in_its_sphere_in_HSE06": {"s": 0.019, "p": 0.434, "d": 0.008}, "isotropic_a_MHz": {"HSE06": 45.0, "DD-PBE0": 62.2, "r²SCAN": 83.5, "PBEsol": 25.0}, "axial_b_MHz": {"HSE06": 82.8, "DD-PBE0": 86.6, "r²SCAN": 80.5, "PBEsol": 75.2}, "principal_values_in_HSE06_MHz": [211, -42.3, -33.2], "axis_of_b_in_HSE06": "0.62 -0.43 0.66", "quadrupole_coupling_eQVzz/h_MHz": {"HSE06": -31.6, "DD-PBE0": -31.9, "r²SCAN": -30.9, "PBEsol": -30.9}, "η_in_HSE06": 0.91}, {"nucleus": "¹¹⁹Sn", "count": 1, "role": "the defect's own", "place_Å": "1.64 0.05 0.00", "from_the_nearest_atom_with_the_most_spin_Å": 3.54, "neighbours": "3 O at 1.91 to 2.24 Å and 1 Si at 2.62 Å", "spin_on_each_atom": {"HSE06": 0.001, "DD-PBE0": 0.001, "r²SCAN": 0.001, "PBEsol": 0.002}, "spin_in_its_sphere_in_HSE06": {"p": 0.001, "d": 0.001}, "isotropic_a_MHz": {"HSE06": -2.77, "DD-PBE0": 0.94, "r²SCAN": 2.36, "PBEsol": -10.7}, "axial_b_MHz": {"HSE06": -1.81, "DD-PBE0": -1.53, "r²SCAN": -2.09, "PBEsol": -2.77}, "principal_values_in_HSE06_MHz": [-6.39, -1.17, -0.75], "axis_of_b_in_HSE06": "0.93 0.34 0.11"}, {"nucleus": "¹⁷O", "count": 1, "place_Å": "-1.17 1.03 0.75", "from_the_nearest_atom_with_the_most_spin_Å": 1.55, "neighbours": "1 S at 1.55 Å and 1 Si at 1.74 Å", "spin_on_each_atom": {"HSE06": 0.145, "DD-PBE0": 0.141, "r²SCAN": 0.149, "PBEsol": 0.151}, "spin_in_its_sphere_in_HSE06": {"s": 0.003, "p": 0.12}, "isotropic_a_MHz": {"HSE06": -20.1, "DD-PBE0": -26.6, "r²SCAN": -27.2, "PBEsol": -9.04}, "core's_part_of_a_in_HSE06_MHz": 22.1, "axial_b_MHz": {"HSE06": -26.8, "DD-PBE0": -26.5, "r²SCAN": -26.9, "PBEsol": -26.5}, "principal_values_in_HSE06_MHz": [-73.7, 7.84, 5.65], "axis_of_b_in_HSE06": "0.62 -0.48 0.62", "quadrupole_coupling_eQVzz/h_MHz": {"HSE06": -8.5, "DD-PBE0": -8.77, "r²SCAN": -8.32, "PBEsol": -7.91}, "η_in_HSE06": 0.23}, {"nucleus": "¹⁷O", "count": 1, "place_Å": "-0.99 -0.92 -0.66", "from_the_nearest_atom_with_the_most_spin_Å": 1.55, "neighbours": "1 S at 1.55 Å and 1 Si at 1.75 Å", "spin_on_each_atom": {"HSE06": 0.141, "DD-PBE0": 0.136, "r²SCAN": 0.146, "PBEsol": 0.148}, "spin_in_its_sphere_in_HSE06": {"s": 0.003, "p": 0.114}, "isotropic_a_MHz": {"HSE06": -18.2, "DD-PBE0": -24.4, "r²SCAN": -25.1, "PBEsol": -7.63}, "core's_part_of_a_in_HSE06_MHz": 21.0, "axial_b_MHz": {"HSE06": -25.7, "DD-PBE0": -25.3, "r²SCAN": -25.8, "PBEsol": -25.5}, "principal_values_in_HSE06_MHz": [-69.6, 8.65, 6.46], "axis_of_b_in_HSE06": "0.60 -0.47 0.64", "quadrupole_coupling_eQVzz/h_MHz": {"HSE06": -8.19, "DD-PBE0": -8.46, "r²SCAN": -8.01, "PBEsol": -7.59}, "η_in_HSE06": 0.38}, {"nucleus": "¹⁷O", "count": 1, "place_Å": "-2.47 -1.94 2.80", "from_the_nearest_atom_with_the_most_spin_Å": 2.86, "neighbours": "2 Si at 1.62 Å", "spin_on_each_atom": {"HSE06": 0.023, "DD-PBE0": 0.02, "r²SCAN": 0.027, "PBEsol": 0.03}, "spin_in_its_sphere_in_HSE06": {"s": 0.002, "p": 0.014}, "isotropic_a_MHz": {"HSE06": -14.7, "DD-PBE0": -14.4, "r²SCAN": -17.6, "PBEsol": -15.7}, "core's_part_of_a_in_HSE06_MHz": 2.23, "axial_b_MHz": {"HSE06": -3.24, "DD-PBE0": -2.86, "r²SCAN": -3.96, "PBEsol": -4.13}, "principal_values_in_HSE06_MHz": [-21.2, -11.5, -11.5], "axis_of_b_in_HSE06": "-0.44 -0.53 0.73", "quadrupole_coupling_eQVzz/h_MHz": {"HSE06": -5.34, "DD-PBE0": -5.44, "r²SCAN": -5.08, "PBEsol": -5.01}, "η_in_HSE06": 0.27}, {"nucleus": "¹⁷O", "count": 1, "place_Å": "-4.43 0.50 -0.70", "from_the_nearest_atom_with_the_most_spin_Å": 2.97, "neighbours": "2 Si at 1.61 to 1.62 Å", "spin_on_each_atom": {"HSE06": 0.027, "DD-PBE0": 0.025, "r²SCAN": 0.03, "PBEsol": 0.033}, "spin_in_its_sphere_in_HSE06": {"s": 0.001, "p": 0.017}, "isotropic_a_MHz": {"HSE06": -11.5, "DD-PBE0": -12.0, "r²SCAN": -13.9, "PBEsol": -10.9}, "core's_part_of_a_in_HSE06_MHz": 2.7, "axial_b_MHz": {"HSE06": -3.73, "DD-PBE0": -3.43, "r²SCAN": -4.39, "PBEsol": -4.42}, "principal_values_in_HSE06_MHz": [-19.0, -7.81, -7.79], "axis_of_b_in_HSE06": "0.89 -0.29 0.35", "quadrupole_coupling_eQVzz/h_MHz": {"HSE06": -5.37, "DD-PBE0": -5.47, "r²SCAN": -5.11, "PBEsol": -5.06}, "η_in_HSE06": 0.13}, {"nucleus": "¹⁷O", "count": 1, "place_Å": "0.12 2.24 2.69", "from_the_nearest_atom_with_the_most_spin_Å": 3.91, "neighbours": "2 Si at 1.59 to 1.63 Å", "spin_on_each_atom": {"HSE06": 0.004, "DD-PBE0": 0.003, "r²SCAN": 0.004, "PBEsol": 0.006}, "spin_in_its_sphere_in_HSE06": {"p": 0.003}, "isotropic_a_MHz": {"HSE06": -1.71, "DD-PBE0": -1.6, "r²SCAN": -2.12, "PBEsol": -1.91}, "core's_part_of_a_in_HSE06_MHz": 0.49, "axial_b_MHz": {"HSE06": -0.8, "DD-PBE0": -0.68, "r²SCAN": -0.93, "PBEsol": -1.06}, "principal_values_in_HSE06_MHz": [-3.31, -0.94, -0.89], "axis_of_b_in_HSE06": "0.25 0.75 0.61", "quadrupole_coupling_eQVzz/h_MHz": {"HSE06": -5.46, "DD-PBE0": -5.55, "r²SCAN": -5.19, "PBEsol": -5.17}, "η_in_HSE06": 0.18}, {"nucleus": "²⁹Si", "count": 1, "place_Å": "-1.37 -2.36 -1.58", "from_the_nearest_atom_with_the_most_spin_Å": 2.95, "neighbours": "4 O at 1.57 to 1.75 Å", "spin_on_each_atom": {"HSE06": 0.002, "DD-PBE0": 0.001, "r²SCAN": 0.002, "PBEsol": 0.003}, "spin_in_its_sphere_in_HSE06": {"d": 0.001}, "isotropic_a_MHz": {"HSE06": 2.16, "DD-PBE0": 2.53, "r²SCAN": 2.63, "PBEsol": 1.8}, "axial_b_MHz": {"HSE06": -0.38, "DD-PBE0": -0.35, "r²SCAN": -0.35, "PBEsol": -0.39}, "principal_values_in_HSE06_MHz": [2.74, 2.34, 1.4], "axis_of_b_in_HSE06": "-0.09 0.92 0.39"}], "agreement_between_methods": {"about": "Each is against HSE06. The overlap is 1 − Σ|s − s′|/Σ(|s| + |s′|) over all atoms, and is 1 where their spins are the same. The counts and the mean are over the shells above that have a principal value of 5 MHz or more in HSE06, and the mean is of the changes' sizes, in the principal value whose axis lies nearest to that of HSE06's largest.", "DD-PBE0": {"overlap_of_the_atoms'_spins": 0.98, "shells_with_the_same_sign_of_a": "5 of 6", "same_strongest_shell": true, "mean_change_in_the_largest_principal_value_percent": 17}, "r²SCAN": {"overlap_of_the_atoms'_spins": 0.98, "shells_with_the_same_sign_of_a": "5 of 6", "same_strongest_shell": true, "mean_change_in_the_largest_principal_value_percent": 25}, "PBEsol": {"overlap_of_the_atoms'_spins": 0.96, "shells_with_the_same_sign_of_a": "6 of 6", "same_strongest_shell": true, "mean_change_in_the_largest_principal_value_percent": 37}}, "host_crystal": {"space_group": "P3_221", "primitive_cell_Å": ["4.9192 0.0000 0.0000", "-2.4596 4.2602 0.0000", "0.0000 0.0000 5.4160"], "supercell_matrix": [[-2, 1, 0], [-2, -3, 0], [2, 1, 2]], "nearest_image_Å": 13}, "run_times": ["a rough start in PBEsol or PBEsol+U, an HSE06 relaxation, and the couplings in HSE06 and then in the three other methods, in VASP (144 atoms): 7,193 s on 16 vCPUs (AMD EPYC)."]}